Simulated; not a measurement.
{"formula": "RbTbSe2", "space_group": "R-3m", "property": "the gap in a hybrid that is tuned to an exact condition in this crystal", "method": {"name": "an optimally tuned hybrid, starting from the crystal as relaxed in r²SCAN+rVV10", "program": "Our DFT code; Quantum ESPRESSO 7.5 and the patched development version 8.0dev_s227 for the tuning; Wannier90 4.0.3", "run_in": "an optimally tuned hybrid", "in_general": "It is a PBE-based variant of Wing et al.'s hybrid (arXiv:2012.03278). Exact exchange has a share 1/ε∞ at long range. At short range it is tuned until removing an electron from a valence Wannier function costs its level's depth. Elements beyond Ni bring spin–orbit coupling. On 16 simple solids' measured cells, ours missed measured gaps by 0.13 eV on average, 0.4 at worst, allowing for omitted zero-point motion. Quantum ESPRESSO gives the energies, Wannier90 the function, pydefect the images' term and our DFT code the bands. Our own scripts find the share and the function's level and spread, and take spin–orbit coupling and off-mesh edges from a simpler hybrid.", "caveats": ["With r²SCAN's permittivity in place of a hybrid's, this version's gaps lay 0.1 eV under the published method's on average in 16 solids, and 0.3 eV under at most.", "Our PAW files hold the 4f electrons of Tb in the core, as those of a trivalent ion, so its 4f moments and levels are left out unless a method treats that shell by name."]}, "notes": ["The crystal as relaxed in r²SCAN+rVV10 was calculated, with no atom moved, in a hybrid based on PBE whose share of exact exchange changes smoothly with the distance between electrons, from one value to another, and is half-way at 1.3 Å. That distance, set by a range parameter of 0.2 per bohr, is held fixed. Quantum ESPRESSO and Wannier90 tuned the share, and our DFT code gave the bands.", "The share at short range was tuned on a Wannier function of the topmost isolated valence bands (6 per formula unit), the one whose mean level was highest in a first trial. Its centre is at Se, and its spread is 2.63 Å².", "The 4f electrons of Tb are held in the core, so this is the gap between the other bands, and any 4f level inside it is missed. The hybrid's stated error wasn't measured on such crystals.", "Our DFT code can't include spin–orbit coupling with that core."], "values": {"band_gap_by_the_optimally_tuned_hybrid_in_eV": 3.42, "excess_of_the_least_direct_gap_over_the_band_gap_by_the_optimally_tuned_hybrid_in_eV": 0.85, "tuned_share_of_exact_exchange_at_short_range_in_%": 36.9, "spread_of_the_Wannier_function_that_it's_tuned_on_in_Å²": 2.63}, "structure": {"cell": {"a": 4.207, "c": 23.691}, "sites": [["Rb", "3a", 0, 0, 0], ["Tb", "3b", 0, 0, 0.5], ["Se", "6c", 0, 0, 0.2327]], "relaxed_in": "r²SCAN+rVV10", "starting_structure": "a measured one from the Crystallography Open Database"}, "notes_on_the_results": {"notes": ["At long range the share is 19.9%, the inverse of the electronic permittivity, which by perturbation theory in r²SCAN is 5.02, the mean of the principal values 4.22, 5.42 and 5.42.", "In exact theory, taking an electron out of the highest filled level costs just that level's depth. A solid's bands are too spread out to show whether a hybrid obeys this, so it is asked of the function. In a cell of 28 atoms, with 0.44 eV added for the hole's periodic images, taking the electron out cost 0.16 eV more than the depth at a share of 28%, and 0.02 eV more than the depth at a share of 36%. A straight line through those gives the tuned share, 36.9%. An error of a tenth in the images' term would move that by 2.5 points.", "Band gap in the tuned hybrid, without spin–orbit coupling: 3.42 eV, indirect, from Γ to the zone-boundary point k = (0, 0.5, 1). The least direct gap is 4.27 eV, at the zone-boundary point k = (0, 0.5, 1). Here k is in the reciprocal axes of the conventional cell."]}, "run_times": {"this_calculation": ["Our DFT code, r²SCAN DFPT permittivity and Born charges with their ground state (4 atoms, 196 k-points, 256-point k-mesh for the field's response in a reduced basis): 2.4 min on 4 vCPUs (AMD EPYC).", "pydefect, image-charge correction: 2 s on 4 vCPUs (Intel Xeon).", "Our DFT code, PBE-based global hybrid single point with band energies (4 atoms, 100 k-points, bands at 2 k-points): 16 s on 16 vCPUs (AMD EPYC).", "Our DFT code, range-separated hybrid single point (4 atoms, 100 k-points): 27 s on 16 vCPUs (Intel Xeon)."]}}